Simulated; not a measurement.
{"formula": "CsLaFeZr6Cl18", "space_group": "P-31c", "property": "Bader charges", "method": {"name": "r²SCAN+rVV10, with Bader's analysis of the density", "program": "our DFT code", "known_error": "In our tests on over 100 crystals, our DFT code's and VASP's mean charges of an element differed by 0.01 e in the median, and by about 0.3 e at most, in perchlorates, where our DFT code's match a calculation with all the electrons."}, "notes": ["Sites are numbered by element in the order of the structure's list, and are given only where an element's atoms differ by 0.05 e or more.", "A Bader charge is not an oxidation state: in a salt it's usually smaller, and in an alloy it also counts how the atoms share the space.", "Our own script averages the atoms' charges, and gives any maximum of the density on a bond between two like atoms of a non-metal or metalloid to those atoms.", "The remaining notes are on the crystal's structure and ground state.", "The gap of a halide in r²SCAN+rVV10 is typically 25 to 35% too narrow, by our tests."], "values": {"mean_charges_e": {"Cs": 0.92, "La": 2.14, "Fe": -2.23, "Zr": 1.96, "Cl": -0.7}, "charges_of_unlike_sites_e": {"Cl1": -0.7, "Cl2": -0.73, "Cl3": -0.67}, "mean_basin_volumes_Å3": {"Cs": 41.7, "La": 21.3, "Fe": 20.7, "Zr": 13.2, "Cl": 30.7}}, "structure": {"cell": {"a": 9.595, "c": 18.286}, "sites": [["Cs", "2c", "1/3", "2/3", 0.25], ["La", "2d", "2/3", "1/3", 0.25], ["Fe", "2b", 0, 0, 0], ["Zr", "12i", 0.0412, 0.2228, 0.5758], ["Cl", "12i", 0.0428, 0.2359, 0.3382], ["Cl", "12i", 0.0715, 0.4604, 0.6621], ["Cl", "12i", 0.1501, 0.4282, 0.0005]], "relaxed_in": "r²SCAN+rVV10", "starting_structure": "a measured one from the Crystallography Open Database"}, "ground_state": {"method": "r²SCAN+rVV10", "program": "our DFT code", "energy_above_hull_meV_per_atom": 0, "magnetic_order": "none"}, "run_times": {"this_property": ["Our DFT code, r²SCAN+rVV10 single point with Bader charges (54 atoms, 32 k-points): 54 s on 16 vCPUs (AMD EPYC)."]}}